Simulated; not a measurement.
{"formula": "Sr3Ti2O7", "space_group": "I4/mmm", "property": "point defect", "of": {"defect": "V on Ti's site"}, "method": {"name": "HSE06 supercell at one k-point, with the atoms relaxed from where r²SCAN left them after a search in PBEsol, and corrected for its size, with r²SCAN's changes of energy in a larger supercell of 240 atoms", "program": "VASP 6.6.1, with our DFT code for the band gap and the permittivities, and pydefect 0.10.1 for the correction", "known_error": "Twelve levels of V to Ni in five semiconductors, none an oxide or halide, lay 0.2 eV too near the valence band on average and up to 0.75; those tests had no larger supercell and no relaxation in the hybrid."}, "notes": ["Charges from +1 to −1 were calculated, in a supercell of 108 atoms whose images lie 11.7 Å apart. There, at one mean-value k-point, away from Γ, VASP relaxed 16 defect structures with PBEsol, and then, with r²SCAN, the best at each charge that the defect held. A relaxation stops, often at its first step in the second functional, once it is predicted to gain under 4 meV more in the first or 8 meV in the second, and that gain is counted. One that runs out of steps may have up to 50 meV left. The size correction (after Kumagai and Oba) uses a static permittivity of 28 to 183 by axis.", "Where V has a partly filled d or f shell, its levels are less sure, since its starting structures and spins come from semilocal functionals, and a hybrid too can misplace such a shell.", "Only the nearest neighbours are listed, so longer bonds may be left out.", "In such a compound of Ti, HSE06's gap may be too wide as well as too narrow, and the levels' depths err with it.", "The remaining notes are on the crystal's structure and ground state.", "The gap in r²SCAN is typically 20 to 30% too narrow, by our tests."], "values": {"host_band_gap_eV": 3.46, "stable_charges": [1, 0, -1], "transition_levels": [{"charges": "+1/0", "above_valence_band_eV": 1.81, "below_conduction_band_eV": 1.65}, {"charges": "0/-1", "above_valence_band_eV": 2.7, "below_conduction_band_eV": 0.76}], "capture_of_a_carrier": {"charge_before": 0, "captures": "hole", "zero_phonon_line_eV": 1.81, "relaxation_energy_eV": 0.99, "mean_phonon_energy_meV": 84, "huang_rhys_factor": 11.9, "classical_barrier_to_nonradiative_capture_eV": 0.17, "emission_peak_if_radiative_eV": 0.81, "emission_width_at_300_K_eV": 0.71}}, "structure": {"cell": {"a": 3.902, "c": 20.343}, "sites": [["Sr", "2a", 0, 0, 0], ["Sr", "4e", 0, 0, 0.1843], ["Ti", "4e", 0, 0, 0.4024], ["O", "2b", 0, 0, 0.5], ["O", "4e", 0, 0, 0.3064], ["O", "8g", 0, 0.5, 0.0961]], "relaxed_in": "r²SCAN", "starting_structure": "a measured one from the Crystallography Open Database"}, "ground_state": {"method": "r²SCAN", "program": "our DFT code", "energy_above_hull_meV_per_atom": 0, "magnetic_order": "none"}, "notes_on_the_results": {"notes": ["VASP then relaxed the perfect cell and three of the defect's structures in HSE06, on the same lattice. The perfect cell's atoms moved by up to 0.01 Å, which gained 0.03 eV, and the defect's structures were given the same moves beforehand. The valence-band top is the perfect cell's highest level, moved by r²SCAN's step from its k-point to the true top. The gap of 3.46 eV is HSE06's by our DFT code on r²SCAN's structure, plus the 0.02 eV by which relaxing widened it at the cell's k-point.", "With r²SCAN, VASP also relaxed the states that are stable or nearly so in a larger supercell, of 240 atoms whose images lie 15.3 Å apart, and corrected them likewise. That changed their energies by −0.01 eV at +1, 0.00 eV at 0 and 0.00 eV at −1. HSE06 wasn't run in that cell, and its energies at those charges are given the same changes.", "As the Fermi level rises through the gap, the defect's charge goes from +1 to 0, then −1. (+1/0) lies 1.81 eV above the valence-band top and 1.65 eV below the conduction-band bottom. (0/−1) lies 2.70 eV above the valence-band top and 0.76 eV below the conduction-band bottom.", "Counting from the valence-band top, the study from r²SCAN's energies, in HSE06's gap of 3.44 eV on r²SCAN's structure, has (+1/0) at 2.28 eV; (0/−1) at 2.94 eV.", "At a charge of +1, it has 6 O at 1.76 to 2.06 Å, where Ti had 6 O at 1.94 to 1.98 Å. At a charge of 0, with one unpaired electron and 87% of the atoms' spin on one V, it has 6 O at 1.85 to 1.97 Å, where Ti had 6 O at 1.94 to 1.98 Å. At a charge of −1, with two unpaired electrons and 91% of the atoms' spin on one V, it has 6 O at 1.97 to 2.02 Å, where Ti had 6 O at 1.94 to 1.98 Å.", "The defect's own relaxation in HSE06 gained 0.07 eV at +1, 0.01 eV at 0 and 0.04 eV at −1.", "At a charge of 0 the defect can capture a hole from the valence-band top, which frees 1.81 eV. The atoms then move, by 1.9 amu^½ Å in mass-weighted distance, and give 0.99 eV to phonons, so the emission peaks at 0.81 eV. Of that relaxation, 0.36 eV is the correction for the cell's size, mostly for the ions' polarisation beyond it. The motion and its forces are only those within the cell. By the forces that set off that motion, the phonons' mean energy is 84 meV, and so the Huang–Rhys factor is 12. That makes the band 0.68 eV wide at half its height in the cold, and 0.71 eV at 300 K. The two states' parabolas cross 0.17 eV up, which is the classical barrier to capture without light. Any error in HSE06's gap passes into these energies. Stiff modes rule the phonons' mean energy, so the Huang–Rhys factor is a lower bound. This isn't the light of a transition within V's own d or f shells, which wasn't calculated. In our one test, HSE06 put the emission of C in GaN 0.6 eV too low."]}, "run_times": {"this_property": ["Our DFT code, r²SCAN single point (12 atoms, 64 k-points): 7 s on 4 vCPUs (AMD EPYC).", "Our DFT code, HSE06 single point with band energies (12 atoms, 64 k-points, bands at 4 k-points): 12 min on 16 vCPUs (AMD EPYC).", "Our DFT code, r²SCAN single point with band energies (12 atoms, 144 k-points, bands at 4 k-points): 9 s on 4 vCPUs (AMD EPYC).", "Our DFT code, r²SCAN DFPT Γ-point phonons, permittivity and Born charges with their ground state (12 atoms, 100 k-points, further k-points of its own for the field's response): 16 s on 16 vCPUs (AMD EPYC).", "pydefect, finite-size charge corrections, 21 runs: 2 to 6 s each on 4 vCPUs, summing to 59 s.", "Its runs, timed or not, include those on the perfect crystal, and the semilocal search for the defect's structures."]}}